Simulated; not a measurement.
{"formula": "Cs2Li2TiS4", "space_group": "P4_2/mcm", "property": "relaxed structure and formation energy", "method": {"name": "r²SCAN+rVV10", "program": "dft"}, "notes": ["A learned potential took the relaxation's first steps, and DFT finished it. No distortion of lower symmetry was looked for, except any that an order of spins or orbitals brings, so the crystal may be unstable against one.", "The hull is built from a list of measured and predicted phases of these elements, in the same method. Most of those were relaxed by a learned potential and then loosely by DFT, which in a few left the potential's cell as it was.", "In our tests the cohesive energies of 22 transition metals missed by 0.4 eV per atom on average, and a compound carries its elements' errors in proportion.", "Our list of phases has no other structure of this formula, so none was compared.", "The gap in r²SCAN+rVV10 is typically 20 to 30% too narrow, by our tests."], "values": {"formation_energy_eV_per_atom": -1.63, "energy_above_hull_meV_per_atom": 0, "cohesive_energy_eV_per_atom": 4.08, "band_gap_eV": 2.62, "gap_is_direct": false, "least_direct_gap_eV": 2.82, "density_g_per_cm3": 3.16, "volume_Å3_per_atom": 26.65, "magnetic_order": "none", "dimensions_of_bonding": 3, "is_polar": false, "nearest_neighbours_Å": {"Ti–S": 2.26, "Li–S": 2.47, "Cs–S": 3.63}, "neighbours": {"Cs": "8 S (4 at 3.63 and 4 at 3.70 Å) [CsS₈ cube]", "Li": "4 S at 2.47 Å [LiS₄ tetrahedron, angles 95 to 119°]", "Ti": "4 S at 2.26 Å [TiS₄ tetrahedron]", "S": "1 Ti at 2.26 Å, 2 Li at 2.47 Å and 4 Cs (2 at 3.63 and 2 at 3.70 Å)"}, "shortest_distances_of_other_pairs_Å": {"Li–Ti": 2.99, "Cs–Cs": 3.89, "Cs–Li": 3.97}, "lowest_mixture_of_other_formulas": [{"formula": "Cs2TiS3", "space_group": "Cmcm", "share_of_atoms": 0.667, "formation_energy_eV_per_atom": -1.66, "structure_is_from": "the Materials Project"}, {"formula": "Li2S", "space_group": "Fm-3m", "share_of_atoms": 0.333, "formation_energy_eV_per_atom": -1.511, "structure_is_from": "the Materials Project"}], "energy_above_that_mixture_meV_per_atom": -20}, "structure": {"cell": {"a": 5.978, "c": 13.423}, "sites": [["Cs", "4i", 0.27, 0.27, 0], ["Li", "4e", 0, 0.5, 0.25], ["Ti", "2b", 0, 0, 0.25], ["S", "8o", 0.222, 0.222, 0.3435]], "relaxed_in": "r²SCAN+rVV10", "before_relaxation": {"source": "a guess, made by putting other elements into another crystal's structure, and relaxing or resizing it with learned potentials", "space_group": "P4_2/mcm", "cell": {"a": 6.028, "c": 13.599}, "sites": [["Cs", "4i", 0.2672, 0.2672, 0], ["Li", "4e", 0, 0.5, 0.25], ["Ti", "2b", 0, 0, 0.25], ["S", "8o", 0.2204, 0.2204, 0.3426]]}}, "notes_on_the_results": {"notes": ["Through its 4 S, Li shares edges with 2 Ti, and corners with 4 Li (Li–S–Li 118°). Through its 4 S, Ti shares edges with 4 Li. That count leaves out Cs.", "The formation energy is relative to bcc Cs, bcc Li, ω-Ti (lower in r²SCAN+rVV10 than its usual form) and orthorhombic S₈.", "The relaxed crystal is itself among the listed phases, one built by analogy with a form of Cs₂Ag₂TiS₄.", "No moments survive from a start with parallel spins.", "The band gap is indirect, from X to Γ. The least direct gap lies at X."], "on_the_method": {"known_error": "On compounds with a large volume per atom in our tests, it missed measured formation enthalpies by 0.06 eV per atom and volumes by 1.7% on average. Its competing phases and elements may have used any of our builds. Put on one zero, their energies agreed within 0.13 meV per atom in nine of ten, but about one magnetic run in fifty ended in another state."}}, "run_times": {"relaxation_and_ground_state": ["The learned potential PET-MAD, first guess at the structure, which DFT may not use (18 atoms): 12 s on 4 vCPUs (AMD EPYC).", "r²SCAN+rVV10 single point, 2 runs (18 atoms): 15 s (100 k-points) and 16 s (18 k-points, spin-polarised) on 4 vCPUs (AMD EPYC).", "r²SCAN+rVV10 relaxation (18 atoms, 18 k-points, 5 steps): 19 s on 4 vCPUs (AMD EPYC).", "r²SCAN+rVV10 single point with band energies, 2 runs (18 atoms, 18 k-points): 6 s (bands at 15 k-points) and 8 s (bands at 30 k-points) on 16 vCPUs (AMD EPYC).", "r²SCAN+rVV10 single point with band energies (18 atoms, 18 k-points, bands at 7 k-points): 13 s on 4 vCPUs (AMD EPYC).", "Together these used 8.7 vCPU-minutes."]}}